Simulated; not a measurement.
{"material": "amorphous P₀.₅Si₀.₅O₁.₃₇N₀.₅₉ on GaN", "family": "amorphous insulators on GaN and silicon carbide", "design": {"channel": "GaN", "host": "P", "guest": "Si", "share": 0.5, "nitrogen": 0.3}, "what": "one periodic stack of amorphous P₀.₅Si₀.₅O₁.₃₇N₀.₅₉ and GaN(0001), with two interfaces", "formula": "Ga120H18N147O63P21Si21", "method": "Quenched from the melt with the learned potential PET-MAD, and partly relaxed in r²SCAN with the channel's inner planes held. The barriers use this stack's line-up, HSE06 edges for the channel, and dielectric-dependent PBE0 edges for the vibrating glass. The channel is two mirrored halves, whose backs are capped with hydrogen and face each other across a gap.", "check_against_measurements": {"summary": "Barriers for holes were compared with 18 photoemission values from three groups, mostly of simple oxides on GaN. A change of insulator within one group's values was 0.63 eV off, against 1.03 eV for predicting no change, but among the metal oxides alone it was hardly better than predicting no change. Barriers for electrons failed the same check (1.6 eV off, no better than no change), and oxynitrides, the interface's own dipole and the other properties are unchecked.", "properties": {"barrier for holes": {"bar": "missed, with an error in a change of 0.63 eV, where 0.5 was allowed and predicting no change gives 1.03", "least_change_taken_as_resolved": "0.65 eV"}}, "failed": {"barrier for electrons": "an error in a change of 1.63 eV, against a bar of 0.50 and 1.60 for predicting no change"}}, "known_limit": "Against 12 measured cases on GaN and SiC, ten of this method's conduction edges were within about 0.8 eV, as often high as low. MgO's was about 3 eV too low, and that of an oxide of Al and Ti 1.5 eV too high. So a change in the barrier for electrons between insulators was no better than predicting none.", "caveats": ["By our own rule, a cell is partly crystallised if its cations' strongest Bragg peak is over half a perfect crystal's. Glassy ones have 0.15 to 0.4 of it, and some lie between.", "The hybrid's gaps of these glasses can miss those of real films by about 2 eV either way. Silica's is 9.9 eV against a measured 8.9 (Afanas'ev and Stesmans, 2000), and MgO's barriers on GaN are 2.3 eV for holes and 0.1 for electrons, against a measured 1.2 and 2.8 (Supardan and colleagues, 2019)."], "against_photoemission": "This very pair wasn't compared. In the check's SiO₂ on GaN, the barrier for holes is within 0.1 eV of the median of 2 series of measurements (whose values span 1.2 eV). Nitrogen moves the valence edge, and this design may miss by another amount.", "quench_ps": 13.8, "partly_crystallised": false, "strongest_bragg_peak_of_the_cations": 0.197, "barriers_ev": {"electrons": 3.712, "holes": 0.22}, "r2scan_gap_at_one_k_point_ev": 0.957, "largest_force_left_ev_angstrom": 0.037, "structure_from_learned_potential": {"lattice_angstrom": [[9.567, 5.524, 0.0], [-9.567, 5.524, 0.0], [0.0, 0.0, 50.119]], "sites_fractional": [["Ga", 0.0019, 0.5094, 0.5608], ["Ga", 0.1745, 0.8442, 0.557], ["Ga", 0.9882, 0.9785, 0.5608], ["Ga", 0.1641, 0.3322, 0.5545], ["Ga", 0.3409, 0.6836, 0.5583], ["Ga", 0.3362, 0.1678, 0.5591], ["Ga", 0.5008, 0.4976, 0.5588], ["Ga", 0.6662, 0.8214, 0.5622], ["Ga", 0.4986, 0.993, 0.5582], ["Ga", 0.6626, 0.3372, 0.5593], ["Ga", 0.8421, 0.6865, 0.5603], ["Ga", 0.8258, 0.1626, 0.5618], ["N", 0.1713, 0.6726, 0.5472], ["N", 0.3413, 0.007, 0.5451], ["N", 0.1593, 0.16, 0.5492], ["N", 0.3311, 0.505, 0.5485], ["N", 0.5105, 0.8323, 0.5451], ["N", 0.497, 0.3338, 0.5449], ["N", 0.6653, 0.6618, 0.5462], ["N", 0.8292, 0.9992, 0.5485], ["N", 0.664, 0.1676, 0.5479], ["N", 0.8345, 0.5077, 0.5489], ["N", 0.0095, 0.8337, 0.5431], ["N", 0.9958, 0.3349, 0.5494], ["Ga", 0.167, 0.6677, 0.5077], ["Ga", 0.3345, 0.0011, 0.507], ["Ga", 0.1653, 0.163, 0.5081], ["Ga", 0.3351, 0.5022, 0.5076], ["Ga", 0.5026, 0.8335, 0.507], ["Ga", 0.5, 0.3335, 0.5071], ["Ga", 0.6673, 0.667, 0.5079], ["Ga", 0.832, 0.9992, 0.5091], ["Ga", 0.6661, 0.1668, 0.5084], ["Ga", 0.8332, 0.5022, 0.5089], ["Ga", 0.0004, 0.833, 0.5062], ["Ga", 0.9972, 0.3331, 0.5081], ["N", 0.0, 0.5, 0.4952], ["N", 0.1667, 0.8333, 0.4952], ["N", 0.0, 0.0, 0.4952], ["N", 0.1667, 0.3333, 0.4952], ["N", 0.3333, 0.6667, 0.4952], ["N", 0.3333, 0.1667, 0.4952], ["N", 0.5, 0.5, 0.4952], ["N", 0.6667, 0.8333, 0.4952], ["N", 0.5, 0.0, 0.4952], ["N", 0.6667, 0.3333, 0.4952], ["N", 0.8333, 0.6667, 0.4952], ["N", 0.8333, 0.1667, 0.4952], ["Ga", 0.0, 0.5, 0.4562], ["Ga", 0.1667, 0.8333, 0.4562], ["Ga", 0.0, 0.0, 0.4562], ["Ga", 0.1667, 0.3333, 0.4562], ["Ga", 0.3333, 0.6667, 0.4562], ["Ga", 0.3333, 0.1667, 0.4562], ["Ga", 0.5, 0.5, 0.4562], ["Ga", 0.6667, 0.8333, 0.4562], ["Ga", 0.5, 0.0, 0.4562], ["Ga", 0.6667, 0.3333, 0.4562], ["Ga", 0.8333, 0.6667, 0.4562], ["Ga", 0.8333, 0.1667, 0.4562], ["N", 0.1667, 0.6667, 0.4434], ["N", 0.3333, 1.0, 0.4434], ["N", 0.1667, 0.1667, 0.4434], ["N", 0.3333, 0.5, 0.4434], ["N", 0.5, 0.8333, 0.4434], ["N", 0.5, 0.3333, 0.4434], ["N", 0.6667, 0.6667, 0.4434], ["N", 0.8333, 1.0, 0.4434], ["N", 0.6667, 0.1667, 0.4434], ["N", 0.8333, 0.5, 0.4434], ["N", 0.0, 0.8333, 0.4434], ["N", 1.0, 0.3333, 0.4434], ["Ga", 0.1667, 0.6667, 0.4044], ["Ga", 0.3333, 1.0, 0.4044], ["Ga", 0.1667, 0.1667, 0.4044], ["Ga", 0.3333, 0.5, 0.4044], ["Ga", 0.5, 0.8333, 0.4044], ["Ga", 0.5, 0.3333, 0.4044], ["Ga", 0.6667, 0.6667, 0.4044], ["Ga", 0.8333, 1.0, 0.4044], ["Ga", 0.6667, 0.1667, 0.4044], ["Ga", 0.8333, 0.5, 0.4044], ["Ga", 0.0, 0.8333, 0.4044], ["Ga", 1.0, 0.3333, 0.4044], ["N", 0.0, 0.5, 0.3916], ["N", 0.1667, 0.8333, 0.3916], ["N", 0.0, 0.0, 0.3916], ["N", 0.1667, 0.3333, 0.3916], ["N", 0.3333, 0.6667, 0.3916], ["N", 0.3333, 0.1667, 0.3916], ["N", 0.5, 0.5, 0.3916], ["N", 0.6667, 0.8333, 0.3916], ["N", 0.5, 0.0, 0.3916], ["N", 0.6667, 0.3333, 0.3916], ["N", 0.8333, 0.6667, 0.3916], ["N", 0.8333, 0.1667, 0.3916], ["Ga", 0.0, 0.5, 0.3525], ["Ga", 0.1667, 0.8333, 0.3525], ["Ga", 0.0, 0.0, 0.3525], ["Ga", 0.1667, 0.3333, 0.3525], ["Ga", 0.3333, 0.6667, 0.3525], ["Ga", 0.3333, 0.1667, 0.3525], ["Ga", 0.5, 0.5, 0.3525], ["Ga", 0.6667, 0.8333, 0.3525], ["Ga", 0.5, 0.0, 0.3525], ["Ga", 0.6667, 0.3333, 0.3525], ["Ga", 0.8333, 0.6667, 0.3525], ["Ga", 0.8333, 0.1667, 0.3525], ["N", 0.1667, 0.6667, 0.3398], ["N", 0.3333, 1.0, 0.3398], ["N", 0.1667, 0.1667, 0.3398], ["N", 0.3333, 0.5, 0.3398], ["N", 0.5, 0.8333, 0.3398], ["N", 0.5, 0.3333, 0.3398], ["N", 0.6667, 0.6667, 0.3398], ["N", 0.8333, 1.0, 0.3398], ["N", 0.6667, 0.1667, 0.3398], ["N", 0.8333, 0.5, 0.3398], ["N", 0.0, 0.8333, 0.3398], ["N", 1.0, 0.3333, 0.3398], ["H", 0.3333, 1.0, 0.3194], ["H", 0.1667, 0.1667, 0.3194], ["H", 0.3333, 0.5, 0.3194], ["H", 0.5, 0.8333, 0.3194], ["H", 0.6667, 0.6667, 0.3194], ["H", 0.6667, 0.1667, 0.3194], ["H", 0.8333, 0.5, 0.3194], ["H", 0.0, 0.8333, 0.3194], ["H", 1.0, 0.3333, 0.3194], ["Ga", 0.9981, 0.5062, 0.9996], ["Ga", 0.1663, 0.8365, 0.0014], ["Ga", 0.0038, 0.0107, 0.9991], ["Ga", 0.1601, 0.339, 0.0002], ["Ga", 0.3327, 0.6695, 0.9994], ["Ga", 0.3293, 0.1622, 0.9992], ["Ga", 0.5004, 0.5042, 0.9975], ["Ga", 0.6668, 0.8347, 0.0007], ["Ga", 0.5007, 0.9996, 0.0037], ["Ga", 0.6644, 0.3303, 0.9995], ["Ga", 0.8292, 0.669, 0.9983], ["Ga", 0.835, 0.1713, 0.0016], ["N", 0.1657, 0.6706, 0.0136], ["N", 0.3323, 0.9995, 0.0138], ["N", 0.1711, 0.1744, 0.013], ["N", 0.3332, 0.5018, 0.0116], ["N", 0.4999, 0.8318, 0.0136], ["N", 0.497, 0.3332, 0.0102], ["N", 0.6643, 0.6663, 0.0132], ["N", 0.8341, 0.0027, 0.0126], ["N", 0.6668, 0.1692, 0.0147], ["N", 0.8273, 0.5014, 0.0115], ["N", 0.9982, 0.8373, 0.0109], ["N", 0.9955, 0.3404, 0.0139], ["Ga", 0.1668, 0.6669, 0.052], ["Ga", 0.3329, 0.0, 0.0525], ["Ga", 0.1677, 0.168, 0.0516], ["Ga", 0.3338, 0.5002, 0.051], ["Ga", 0.4999, 0.8321, 0.0522], ["Ga", 0.4995, 0.3336, 0.0507], ["Ga", 0.6662, 0.6659, 0.0516], ["Ga", 0.8336, 0.0002, 0.0517], ["Ga", 0.6675, 0.1679, 0.0527], ["Ga", 0.8326, 0.5002, 0.0511], ["Ga", 0.9991, 0.8337, 0.0511], ["Ga", 0.9997, 0.3347, 0.0523], ["N", 0.0, 0.5, 0.0646], ["N", 0.1667, 0.8333, 0.0646], ["N", 0.0, 0.0, 0.0646], ["N", 0.1667, 0.3333, 0.0646], ["N", 0.3333, 0.6667, 0.0646], ["N", 0.3333, 0.1667, 0.0646], ["N", 0.5, 0.5, 0.0646], ["N", 0.6667, 0.8333, 0.0646], ["N", 0.5, 0.0, 0.0646], ["N", 0.6667, 0.3333, 0.0646], ["N", 0.8333, 0.6667, 0.0646], ["N", 0.8333, 0.1667, 0.0646], ["Ga", 0.0, 0.5, 0.1036], ["Ga", 0.1667, 0.8333, 0.1036], ["Ga", 0.0, 0.0, 0.1036], ["Ga", 0.1667, 0.3333, 0.1036], ["Ga", 0.3333, 0.6667, 0.1036], ["Ga", 0.3333, 0.1667, 0.1036], ["Ga", 0.5, 0.5, 0.1036], ["Ga", 0.6667, 0.8333, 0.1036], ["Ga", 0.5, 0.0, 0.1036], ["Ga", 0.6667, 0.3333, 0.1036], ["Ga", 0.8333, 0.6667, 0.1036], ["Ga", 0.8333, 0.1667, 0.1036], ["N", 0.1667, 0.6667, 0.1164], ["N", 0.3333, 1.0, 0.1164], ["N", 0.1667, 0.1667, 0.1164], ["N", 0.3333, 0.5, 0.1164], ["N", 0.5, 0.8333, 0.1164], ["N", 0.5, 0.3333, 0.1164], ["N", 0.6667, 0.6667, 0.1164], ["N", 0.8333, 1.0, 0.1164], ["N", 0.6667, 0.1667, 0.1164], ["N", 0.8333, 0.5, 0.1164], ["N", 0.0, 0.8333, 0.1164], ["N", 1.0, 0.3333, 0.1164], ["Ga", 0.1667, 0.6667, 0.1555], ["Ga", 0.3333, 1.0, 0.1555], ["Ga", 0.1667, 0.1667, 0.1555], ["Ga", 0.3333, 0.5, 0.1555], ["Ga", 0.5, 0.8333, 0.1555], ["Ga", 0.5, 0.3333, 0.1555], ["Ga", 0.6667, 0.6667, 0.1555], ["Ga", 0.8333, 1.0, 0.1555], ["Ga", 0.6667, 0.1667, 0.1555], ["Ga", 0.8333, 0.5, 0.1555], ["Ga", 0.0, 0.8333, 0.1555], ["Ga", 1.0, 0.3333, 0.1555], ["N", 0.0, 0.5, 0.1682], ["N", 0.1667, 0.8333, 0.1682], ["N", 0.0, 0.0, 0.1682], ["N", 0.1667, 0.3333, 0.1682], ["N", 0.3333, 0.6667, 0.1682], ["N", 0.3333, 0.1667, 0.1682], ["N", 0.5, 0.5, 0.1682], ["N", 0.6667, 0.8333, 0.1682], ["N", 0.5, 0.0, 0.1682], ["N", 0.6667, 0.3333, 0.1682], ["N", 0.8333, 0.6667, 0.1682], ["N", 0.8333, 0.1667, 0.1682], ["Ga", 0.0, 0.5, 0.2073], ["Ga", 0.1667, 0.8333, 0.2073], ["Ga", 0.0, 0.0, 0.2073], ["Ga", 0.1667, 0.3333, 0.2073], ["Ga", 0.3333, 0.6667, 0.2073], ["Ga", 0.3333, 0.1667, 0.2073], ["Ga", 0.5, 0.5, 0.2073], ["Ga", 0.6667, 0.8333, 0.2073], ["Ga", 0.5, 0.0, 0.2073], ["Ga", 0.6667, 0.3333, 0.2073], ["Ga", 0.8333, 0.6667, 0.2073], ["Ga", 0.8333, 0.1667, 0.2073], ["N", 0.1667, 0.6667, 0.2201], ["N", 0.3333, 1.0, 0.2201], ["N", 0.1667, 0.1667, 0.2201], ["N", 0.3333, 0.5, 0.2201], ["N", 0.5, 0.8333, 0.2201], ["N", 0.5, 0.3333, 0.2201], ["N", 0.6667, 0.6667, 0.2201], ["N", 0.8333, 1.0, 0.2201], ["N", 0.6667, 0.1667, 0.2201], ["N", 0.8333, 0.5, 0.2201], ["N", 0.0, 0.8333, 0.2201], ["N", 1.0, 0.3333, 0.2201], ["H", 0.3333, 1.0, 0.2404], ["H", 0.1667, 0.1667, 0.2404], ["H", 0.3333, 0.5, 0.2404], ["H", 0.5, 0.8333, 0.2404], ["H", 0.6667, 0.6667, 0.2404], ["H", 0.6667, 0.1667, 0.2404], ["H", 0.8333, 0.5, 0.2404], ["H", 0.0, 0.8333, 0.2404], ["H", 1.0, 0.3333, 0.2404], ["Si", 0.5918, 0.0321, 0.7161], ["Si", 0.1064, 0.0943, 0.7031], ["P", 0.3853, 0.026, 0.8119], ["N", 0.6387, 0.8991, 0.8041], ["N", 0.0047, 0.3312, 0.6847], ["O", 0.5108, 0.6342, 0.7164], ["O", 0.4979, 0.3192, 0.6375], ["O", 0.4466, 0.4214, 0.8624], ["O", 0.739, 0.1545, 0.7064], ["O", 0.2023, 0.1753, 0.8281], ["N", 0.6717, 0.7065, 0.9188], ["N", 0.4928, 0.4769, 0.5965], ["N", 0.4518, 0.8111, 0.8411], ["P", 0.299, 0.9659, 0.7126], ["P", 0.4981, 0.333, 0.6086], ["P", 0.9378, 0.7951, 0.8719], ["Si", 0.0649, 0.0524, 0.9029], ["N", 0.3938, 0.6456, 0.7996], ["O", 0.7324, 0.5695, 0.6742], ["O", 0.1293, 0.1302, 0.781], ["Si", 0.1702, 0.0377, 0.8486], ["N", 0.4089, 0.8733, 0.5891], ["Si", 0.535, 0.7486, 0.6919], ["O", 0.1945, 0.6691, 0.921], ["Si", 0.4087, 0.4465, 0.935], ["O", 0.8028, 0.1628, 0.9646], ["O", 0.6569, 0.28, 0.9627], ["O", 0.0116, 0.0088, 0.6766], ["P", 0.3979, 0.5241, 0.7859], ["O", 0.9604, 0.8608, 0.7623], ["N", 0.9112, 0.8994, 0.8934], ["O", 0.3663, 0.9805, 0.9262], ["N", 0.1549, 0.0018, 0.9216], ["O", 0.6319, 0.3442, 0.5951], ["P", 0.6638, 0.1479, 0.9561], ["Si", 0.7934, 0.832, 0.613], ["Si", 0.7608, 0.0819, 0.6266], ["O", 0.2516, 0.4508, 0.6619], ["O", 0.4901, 0.4055, 0.912], ["O", 0.6442, 0.112, 0.9255], ["O", 0.2451, 0.0667, 0.7063], ["Si", 0.3405, 0.6735, 0.9314], ["N", 0.2983, 0.6773, 0.9637], ["O", 0.8, 0.6843, 0.9616], ["N", 0.5288, 0.5404, 0.9592], ["O", 0.7899, 0.1532, 0.5979], ["Si", 0.499, 0.9728, 0.9158], ["O", 0.005, 0.5686, 0.965], ["N", 0.8853, 0.8339, 0.5866], ["O", 0.3683, 0.2084, 0.5947], ["O", 0.8126, 0.7455, 0.6386], ["P", 0.0462, 0.7258, 0.7078], ["Si", 0.3081, 0.6076, 0.6499], ["O", 0.0717, 0.7701, 0.6272], ["N", 0.7262, 0.6281, 0.7388], ["N", 0.4786, 0.5206, 0.7614], ["N", 0.8521, 0.9909, 0.6288], ["O", 0.2321, 0.9751, 0.8183], ["O", 0.7697, 0.3576, 0.6807], ["O", 0.1687, 0.6133, 0.6421], ["O", 0.0107, 0.8903, 0.8466], ["N", 0.0216, 0.0814, 0.73], ["Si", 0.0028, 0.0275, 0.7601], ["O", 0.3655, 0.6015, 0.6181], ["O", 0.8919, 0.5201, 0.6394], ["N", 0.204, 0.8169, 0.7005], ["O", 0.5702, 0.0362, 0.7486], ["O", 0.0526, 0.2765, 0.8084], ["O", 0.6868, 0.7671, 0.6793], ["Si", 0.4546, 0.0936, 0.864], ["Si", 0.009, 0.0525, 0.6461], ["O", 0.18, 0.9338, 0.5895], ["O", 0.1731, 0.8404, 0.9596], ["O", 0.4219, 0.1113, 0.784], ["P", 0.4357, 0.9381, 0.6173], ["O", 0.2864, 0.02, 0.8659], ["O", 0.2837, 0.2987, 0.9451], ["O", 0.3099, 0.3754, 0.7968], ["N", 0.6411, 0.7995, 0.7548], ["N", 0.3293, 0.9649, 0.6328], ["N", 0.6552, 0.8556, 0.8783], ["O", 0.9603, 0.8046, 0.7091], ["N", 0.5246, 0.2408, 0.8823], ["O", 0.9979, 0.6624, 0.7368], ["O", 0.3052, 0.9491, 0.7438], ["N", 0.42, 0.7273, 0.6695], ["O", 0.0423, 0.1693, 0.9186], ["P", 0.5965, 0.6458, 0.7425], ["O", 0.6654, 0.8131, 0.9638], ["P", 0.1239, 0.3176, 0.6722], ["Si", 0.0432, 0.6078, 0.6254], ["O", 0.7666, 0.7043, 0.8692], ["P", 0.178, 0.9223, 0.6197], ["P", 0.4826, 0.3525, 0.8833], ["O", 0.0011, 0.7139, 0.8804], ["Si", 0.8397, 0.511, 0.6696], ["N", 0.3976, 0.8915, 0.7945], ["P", 0.5114, 0.6073, 0.615], ["P", 0.1555, 0.2328, 0.805], ["Si", 0.1088, 0.2113, 0.9487], ["P", 0.2488, 0.9908, 0.9419], ["O", 0.5791, 0.9924, 0.63], ["O", 0.132, 0.1134, 0.874], ["N", 0.5039, 0.1018, 0.8323], ["N", 0.5501, 0.5847, 0.644], ["Si", 0.4304, 0.9933, 0.7658], ["O", 0.4539, 0.0363, 0.7031], ["O", 0.86, 0.0172, 0.7762], ["O", 0.585, 0.8908, 0.7083], ["N", 0.5065, 0.9841, 0.881], ["O", 0.3222, 0.0978, 0.964], ["O", 0.4757, 0.8191, 0.9212], ["Si", 0.8939, 0.7372, 0.7401], ["P", 0.6718, 0.6896, 0.9503], ["P", 0.4706, 0.8071, 0.8096], ["O", 0.9824, 0.6099, 0.6866], ["O", 0.0412, 0.0644, 0.9646], ["P", 0.7102, 0.8978, 0.7779], ["O", 0.5379, 0.0148, 0.9675], ["N", 0.6229, 0.7582, 0.6013], ["Si", 0.151, 0.6768, 0.952], ["O", 0.3542, 0.5431, 0.9208], ["O", 0.0945, 0.3265, 0.9659], ["O", 0.1179, 0.0127, 0.6305], ["O", 0.037, 0.5546, 0.5958], ["O", 0.7907, 0.1707, 0.6532], ["P", 0.6901, 0.6642, 0.6589], ["Si", 0.8334, 0.2528, 0.6817], ["P", 0.5434, 0.8787, 0.8659], ["O", 0.1928, 0.2555, 0.6907], ["O", 0.0798, 0.2221, 0.6457], ["P", 0.7408, 0.7917, 0.8931]]}, "structure_after_r2scan": {"lattice_angstrom": [[9.567, 5.524, 0.0], [-9.567, 5.524, 0.0], [0.0, 0.0, 50.119]], "sites_fractional": [["Ga", 0.0017, 0.5067, 0.561], ["Ga", 0.1723, 0.8402, 0.5574], ["Ga", 0.9868, 0.9754, 0.5613], ["Ga", 0.165, 0.332, 0.5553], ["Ga", 0.3412, 0.6863, 0.5606], ["Ga", 0.3363, 0.1649, 0.5593], ["Ga", 0.4996, 0.4935, 0.5595], ["Ga", 0.6647, 0.8165, 0.5627], ["Ga", 0.4968, 0.9881, 0.5585], ["Ga", 0.6632, 0.3345, 0.5593], ["Ga", 0.8412, 0.6832, 0.5603], ["Ga", 0.825, 0.1587, 0.5621], ["N", 0.1705, 0.6701, 0.5473], ["N", 0.3398, 0.0031, 0.5454], ["N", 0.1601, 0.1592, 0.5496], ["N", 0.3318, 0.5056, 0.5491], ["N", 0.5111, 0.8304, 0.5452], ["N", 0.497, 0.3311, 0.545], ["N", 0.664, 0.658, 0.5463], ["N", 0.8285, 0.9957, 0.5486], ["N", 0.6632, 0.1643, 0.5482], ["N", 0.8345, 0.5051, 0.5488], ["N", 0.0085, 0.8321, 0.5432], ["N", 0.9952, 0.332, 0.5494], ["Ga", 0.1674, 0.6675, 0.5081], ["Ga", 0.3344, 0.0006, 0.5073], ["Ga", 0.1652, 0.163, 0.5085], ["Ga", 0.3353, 0.503, 0.5083], ["Ga", 0.5025, 0.833, 0.5073], ["Ga", 0.5, 0.3334, 0.5073], ["Ga", 0.6669, 0.6665, 0.5081], ["Ga", 0.8317, 0.9986, 0.5093], ["Ga", 0.6658, 0.1661, 0.5086], ["Ga", 0.8333, 0.5021, 0.509], ["Ga", 0.0004, 0.8329, 0.5063], ["Ga", 0.9972, 0.3328, 0.5084], ["N", 0.0, 0.5, 0.4952], ["N", 0.1667, 0.8333, 0.4952], ["N", 0.0, 0.0, 0.4952], ["N", 0.1667, 0.3333, 0.4952], ["N", 0.3333, 0.6667, 0.4952], ["N", 0.3333, 0.1667, 0.4952], ["N", 0.5, 0.5, 0.4952], ["N", 0.6667, 0.8333, 0.4952], ["N", 0.5, 0.0, 0.4952], ["N", 0.6667, 0.3333, 0.4952], ["N", 0.8333, 0.6667, 0.4952], ["N", 0.8333, 0.1667, 0.4952], ["Ga", 0.0, 0.5, 0.4562], ["Ga", 0.1667, 0.8333, 0.4562], ["Ga", 0.0, 0.0, 0.4562], ["Ga", 0.1667, 0.3333, 0.4562], ["Ga", 0.3333, 0.6667, 0.4562], ["Ga", 0.3333, 0.1667, 0.4562], ["Ga", 0.5, 0.5, 0.4562], ["Ga", 0.6667, 0.8333, 0.4562], ["Ga", 0.5, 0.0, 0.4562], ["Ga", 0.6667, 0.3333, 0.4562], ["Ga", 0.8333, 0.6667, 0.4562], ["Ga", 0.8333, 0.1667, 0.4562], ["N", 0.1667, 0.6667, 0.4434], ["N", 0.3333, 1.0, 0.4434], ["N", 0.1667, 0.1667, 0.4434], ["N", 0.3333, 0.5, 0.4434], ["N", 0.5, 0.8333, 0.4434], ["N", 0.5, 0.3333, 0.4434], ["N", 0.6667, 0.6667, 0.4434], ["N", 0.8333, 1.0, 0.4434], ["N", 0.6667, 0.1667, 0.4434], ["N", 0.8333, 0.5, 0.4434], ["N", 0.0, 0.8333, 0.4434], ["N", 1.0, 0.3333, 0.4434], ["Ga", 0.1667, 0.6667, 0.4044], ["Ga", 0.3333, 1.0, 0.4044], ["Ga", 0.1667, 0.1667, 0.4044], ["Ga", 0.3333, 0.5, 0.4044], ["Ga", 0.5, 0.8333, 0.4044], ["Ga", 0.5, 0.3333, 0.4044], ["Ga", 0.6667, 0.6667, 0.4044], ["Ga", 0.8333, 1.0, 0.4044], ["Ga", 0.6667, 0.1667, 0.4044], ["Ga", 0.8333, 0.5, 0.4044], ["Ga", 0.0, 0.8333, 0.4044], ["Ga", 1.0, 0.3333, 0.4044], ["N", 0.0, 0.5, 0.3916], ["N", 0.1667, 0.8333, 0.3916], ["N", 0.0, 0.0, 0.3916], ["N", 0.1667, 0.3333, 0.3916], ["N", 0.3333, 0.6667, 0.3916], ["N", 0.3333, 0.1667, 0.3916], ["N", 0.5, 0.5, 0.3916], ["N", 0.6667, 0.8333, 0.3916], ["N", 0.5, 0.0, 0.3916], ["N", 0.6667, 0.3333, 0.3916], ["N", 0.8333, 0.6667, 0.3916], ["N", 0.8333, 0.1667, 0.3916], ["Ga", 0.0, 0.5, 0.3525], ["Ga", 0.1667, 0.8333, 0.3525], ["Ga", 0.0, 0.0, 0.3525], ["Ga", 0.1667, 0.3333, 0.3525], ["Ga", 0.3333, 0.6667, 0.3525], ["Ga", 0.3333, 0.1667, 0.3525], ["Ga", 0.5, 0.5, 0.3525], ["Ga", 0.6667, 0.8333, 0.3525], ["Ga", 0.5, 0.0, 0.3525], ["Ga", 0.6667, 0.3333, 0.3525], ["Ga", 0.8333, 0.6667, 0.3525], ["Ga", 0.8333, 0.1667, 0.3525], ["N", 0.1667, 0.6667, 0.3398], ["N", 0.3333, 1.0, 0.3398], ["N", 0.1667, 0.1667, 0.3398], ["N", 0.3333, 0.5, 0.3398], ["N", 0.5, 0.8333, 0.3398], ["N", 0.5, 0.3333, 0.3398], ["N", 0.6667, 0.6667, 0.3398], ["N", 0.8333, 1.0, 0.3398], ["N", 0.6667, 0.1667, 0.3398], ["N", 0.8333, 0.5, 0.3398], ["N", 0.0, 0.8333, 0.3398], ["N", 1.0, 0.3333, 0.3398], ["H", 0.3333, 1.0, 0.3194], ["H", 0.1667, 0.1667, 0.3194], ["H", 0.3333, 0.5, 0.3194], ["H", 0.5, 0.8333, 0.3194], ["H", 0.6667, 0.6667, 0.3194], ["H", 0.6667, 0.1667, 0.3194], ["H", 0.8333, 0.5, 0.3194], ["H", 0.0, 0.8333, 0.3194], ["H", 1.0, 0.3333, 0.3194], ["Ga", 0.9988, 0.5046, 0.9997], ["Ga", 0.1672, 0.8351, 0.0011], ["Ga", 0.0039, 0.0095, 0.9993], ["Ga", 0.1612, 0.3379, 0.0002], ["Ga", 0.3331, 0.6678, 0.9997], ["Ga", 0.3297, 0.1608, 0.9991], ["Ga", 0.5016, 0.5032, 0.9977], ["Ga", 0.6674, 0.8332, 0.0007], ["Ga", 0.5012, 0.9985, 0.0038], ["Ga", 0.665, 0.3287, 0.9993], ["Ga", 0.8303, 0.6681, 0.9987], ["Ga", 0.8356, 0.17, 0.0016], ["N", 0.1661, 0.6696, 0.0137], ["N", 0.3327, 0.9981, 0.0138], ["N", 0.172, 0.1735, 0.0131], ["N", 0.3341, 0.5003, 0.0119], ["N", 0.5009, 0.8308, 0.0136], ["N", 0.4978, 0.3316, 0.0103], ["N", 0.6655, 0.6655, 0.0134], ["N", 0.8343, 0.0016, 0.0127], ["N", 0.6678, 0.1684, 0.0148], ["N", 0.8281, 0.5001, 0.0116], ["N", 0.9996, 0.8367, 0.0111], ["N", 0.9962, 0.3391, 0.0139], ["Ga", 0.1668, 0.6669, 0.052], ["Ga", 0.3328, 0.9998, 0.0524], ["Ga", 0.1679, 0.1681, 0.0516], ["Ga", 0.3338, 0.4999, 0.051], ["Ga", 0.5, 0.8319, 0.0521], ["Ga", 0.4996, 0.3334, 0.0506], ["Ga", 0.6662, 0.6659, 0.0517], ["Ga", 0.8334, 0.0, 0.0517], ["Ga", 0.6676, 0.1678, 0.0527], ["Ga", 0.8325, 0.5, 0.051], ["Ga", 0.9994, 0.8337, 0.0511], ["Ga", 0.9997, 0.3346, 0.0522], ["N", 0.0, 0.5, 0.0646], ["N", 0.1667, 0.8333, 0.0646], ["N", 0.0, 0.0, 0.0646], ["N", 0.1667, 0.3333, 0.0646], ["N", 0.3333, 0.6667, 0.0646], ["N", 0.3333, 0.1667, 0.0646], ["N", 0.5, 0.5, 0.0646], ["N", 0.6667, 0.8333, 0.0646], ["N", 0.5, 0.0, 0.0646], ["N", 0.6667, 0.3333, 0.0646], ["N", 0.8333, 0.6667, 0.0646], ["N", 0.8333, 0.1667, 0.0646], ["Ga", 0.0, 0.5, 0.1036], ["Ga", 0.1667, 0.8333, 0.1036], ["Ga", 0.0, 0.0, 0.1036], ["Ga", 0.1667, 0.3333, 0.1036], ["Ga", 0.3333, 0.6667, 0.1036], ["Ga", 0.3333, 0.1667, 0.1036], ["Ga", 0.5, 0.5, 0.1036], ["Ga", 0.6667, 0.8333, 0.1036], ["Ga", 0.5, 0.0, 0.1036], ["Ga", 0.6667, 0.3333, 0.1036], ["Ga", 0.8333, 0.6667, 0.1036], ["Ga", 0.8333, 0.1667, 0.1036], ["N", 0.1667, 0.6667, 0.1164], ["N", 0.3333, 1.0, 0.1164], ["N", 0.1667, 0.1667, 0.1164], ["N", 0.3333, 0.5, 0.1164], ["N", 0.5, 0.8333, 0.1164], ["N", 0.5, 0.3333, 0.1164], ["N", 0.6667, 0.6667, 0.1164], ["N", 0.8333, 1.0, 0.1164], ["N", 0.6667, 0.1667, 0.1164], ["N", 0.8333, 0.5, 0.1164], ["N", 0.0, 0.8333, 0.1164], ["N", 1.0, 0.3333, 0.1164], ["Ga", 0.1667, 0.6667, 0.1555], ["Ga", 0.3333, 1.0, 0.1555], ["Ga", 0.1667, 0.1667, 0.1555], ["Ga", 0.3333, 0.5, 0.1555], ["Ga", 0.5, 0.8333, 0.1555], ["Ga", 0.5, 0.3333, 0.1555], ["Ga", 0.6667, 0.6667, 0.1555], ["Ga", 0.8333, 1.0, 0.1555], ["Ga", 0.6667, 0.1667, 0.1555], ["Ga", 0.8333, 0.5, 0.1555], ["Ga", 0.0, 0.8333, 0.1555], ["Ga", 1.0, 0.3333, 0.1555], ["N", 0.0, 0.5, 0.1682], ["N", 0.1667, 0.8333, 0.1682], ["N", 0.0, 0.0, 0.1682], ["N", 0.1667, 0.3333, 0.1682], ["N", 0.3333, 0.6667, 0.1682], ["N", 0.3333, 0.1667, 0.1682], ["N", 0.5, 0.5, 0.1682], ["N", 0.6667, 0.8333, 0.1682], ["N", 0.5, 0.0, 0.1682], ["N", 0.6667, 0.3333, 0.1682], ["N", 0.8333, 0.6667, 0.1682], ["N", 0.8333, 0.1667, 0.1682], ["Ga", 0.0, 0.5, 0.2073], ["Ga", 0.1667, 0.8333, 0.2073], ["Ga", 0.0, 0.0, 0.2073], ["Ga", 0.1667, 0.3333, 0.2073], ["Ga", 0.3333, 0.6667, 0.2073], ["Ga", 0.3333, 0.1667, 0.2073], ["Ga", 0.5, 0.5, 0.2073], ["Ga", 0.6667, 0.8333, 0.2073], ["Ga", 0.5, 0.0, 0.2073], ["Ga", 0.6667, 0.3333, 0.2073], ["Ga", 0.8333, 0.6667, 0.2073], ["Ga", 0.8333, 0.1667, 0.2073], ["N", 0.1667, 0.6667, 0.2201], ["N", 0.3333, 1.0, 0.2201], ["N", 0.1667, 0.1667, 0.2201], ["N", 0.3333, 0.5, 0.2201], ["N", 0.5, 0.8333, 0.2201], ["N", 0.5, 0.3333, 0.2201], ["N", 0.6667, 0.6667, 0.2201], ["N", 0.8333, 1.0, 0.2201], ["N", 0.6667, 0.1667, 0.2201], ["N", 0.8333, 0.5, 0.2201], ["N", 0.0, 0.8333, 0.2201], ["N", 1.0, 0.3333, 0.2201], ["H", 0.3333, 1.0, 0.2404], ["H", 0.1667, 0.1667, 0.2404], ["H", 0.3333, 0.5, 0.2404], ["H", 0.5, 0.8333, 0.2404], ["H", 0.6667, 0.6667, 0.2404], ["H", 0.6667, 0.1667, 0.2404], ["H", 0.8333, 0.5, 0.2404], ["H", 0.0, 0.8333, 0.2404], ["H", 1.0, 0.3333, 0.2404], ["Si", 0.5828, 0.0124, 0.7167], ["Si", 0.1007, 0.0772, 0.7036], ["P", 0.3861, 0.0183, 0.8127], ["N", 0.6297, 0.8815, 0.8039], ["N", 0.9954, 0.3119, 0.6856], ["O", 0.5066, 0.6149, 0.7165], ["O", 0.5015, 0.3078, 0.6376], ["O", 0.473, 0.4279, 0.8635], ["O", 0.7289, 0.1347, 0.7065], ["O", 0.2034, 0.1681, 0.8287], ["N", 0.6767, 0.7008, 0.9191], ["N", 0.4884, 0.4634, 0.597], ["N", 0.4487, 0.7964, 0.8414], ["P", 0.2903, 0.9475, 0.7137], ["P", 0.5007, 0.3228, 0.6088], ["P", 0.9439, 0.7944, 0.8733], ["Si", 0.0673, 0.0512, 0.9035], ["N", 0.3821, 0.6309, 0.7998], ["O", 0.7335, 0.5592, 0.6747], ["O", 0.1146, 0.1061, 0.7829], ["Si", 0.174, 0.0316, 0.8493], ["N", 0.4004, 0.856, 0.5887], ["Si", 0.5307, 0.7313, 0.6927], ["O", 0.1966, 0.6633, 0.921], ["Si", 0.4125, 0.4422, 0.9356], ["O", 0.8035, 0.1601, 0.9648], ["O", 0.657, 0.2761, 0.9627], ["O", 0.003, 0.9919, 0.6772], ["P", 0.3821, 0.5075, 0.7859], ["O", 0.9478, 0.8411, 0.7633], ["N", 0.9121, 0.8991, 0.894], ["O", 0.3679, 0.9763, 0.9264], ["N", 0.1529, 0.9976, 0.9228], ["O", 0.6368, 0.3405, 0.5951], ["P", 0.6642, 0.1441, 0.956], ["Si", 0.7889, 0.8202, 0.6134], ["Si", 0.7566, 0.0695, 0.6269], ["O", 0.2423, 0.4353, 0.6628], ["O", 0.4897, 0.394, 0.9132], ["O", 0.6446, 0.1064, 0.9257], ["O", 0.2373, 0.0467, 0.7055], ["Si", 0.3423, 0.6676, 0.9316], ["N", 0.2977, 0.67, 0.9639], ["O", 0.8032, 0.6818, 0.9622], ["N", 0.5323, 0.5384, 0.9597], ["O", 0.7884, 0.1426, 0.5982], ["Si", 0.4994, 0.9663, 0.9158], ["O", 0.0061, 0.5641, 0.965], ["N", 0.8827, 0.8289, 0.5868], ["O", 0.3738, 0.1948, 0.595], ["O", 0.8091, 0.733, 0.6387], ["P", 0.0374, 0.7046, 0.71], ["Si", 0.3033, 0.5924, 0.6508], ["O", 0.0662, 0.7577, 0.6284], ["N", 0.7149, 0.602, 0.7406], ["N", 0.4645, 0.5034, 0.7617], ["N", 0.8463, 0.9776, 0.6295], ["O", 0.2338, 0.9685, 0.8196], ["O", 0.7605, 0.3401, 0.6814], ["O", 0.1677, 0.6033, 0.6422], ["O", 0.0141, 0.8839, 0.8476], ["N", 0.0211, 0.0665, 0.7309], ["Si", 0.9926, 0.0084, 0.7608], ["O", 0.3619, 0.5857, 0.619], ["O", 0.8912, 0.5061, 0.6408], ["N", 0.1959, 0.7945, 0.7034], ["O", 0.5619, 0.0184, 0.7491], ["O", 0.0313, 0.2449, 0.8108], ["O", 0.6844, 0.7538, 0.6798], ["Si", 0.4582, 0.0877, 0.8647], ["Si", 0.0029, 0.0377, 0.6469], ["O", 0.1731, 0.9211, 0.5902], ["O", 0.1752, 0.8351, 0.9598], ["O", 0.4226, 0.1028, 0.7849], ["P", 0.4288, 0.9206, 0.6171], ["O", 0.2904, 0.0162, 0.867], ["O", 0.2876, 0.2977, 0.9473], ["O", 0.2858, 0.3597, 0.7963], ["N", 0.6368, 0.7801, 0.7549], ["N", 0.3249, 0.9498, 0.6328], ["N", 0.6504, 0.8423, 0.8789], ["O", 0.9508, 0.7823, 0.7105], ["N", 0.5313, 0.2331, 0.8836], ["O", 0.9885, 0.6425, 0.739], ["O", 0.2989, 0.943, 0.7449], ["N", 0.4163, 0.7112, 0.6703], ["O", 0.0497, 0.1721, 0.9188], ["P", 0.5875, 0.625, 0.7433], ["O", 0.6694, 0.8107, 0.9641], ["P", 0.1158, 0.3007, 0.673], ["Si", 0.0401, 0.5963, 0.6262], ["O", 0.7741, 0.7002, 0.8703], ["P", 0.1726, 0.9088, 0.6204], ["P", 0.4954, 0.349, 0.8844], ["O", 0.0099, 0.7184, 0.8835], ["Si", 0.8362, 0.4947, 0.6709], ["N", 0.3932, 0.8806, 0.7953], ["P", 0.5077, 0.5925, 0.616], ["P", 0.1412, 0.2123, 0.8061], ["Si", 0.1117, 0.2112, 0.949], ["P", 0.2507, 0.9865, 0.942], ["O", 0.5744, 0.9758, 0.6288], ["O", 0.1355, 0.1083, 0.8745], ["N", 0.505, 0.0944, 0.833], ["N", 0.5489, 0.5696, 0.6446], ["Si", 0.4249, 0.9818, 0.7666], ["O", 0.4442, 0.0146, 0.7038], ["O", 0.8495, 0.0027, 0.7754], ["O", 0.5777, 0.8712, 0.7096], ["N", 0.5059, 0.9739, 0.8813], ["O", 0.3233, 0.0917, 0.9645], ["O", 0.4782, 0.8147, 0.9225], ["Si", 0.8823, 0.7152, 0.7416], ["P", 0.6755, 0.687, 0.9506], ["P", 0.4627, 0.792, 0.8098], ["O", 0.975, 0.5869, 0.6892], ["O", 0.0395, 0.0644, 0.9651], ["P", 0.701, 0.8808, 0.7777], ["O", 0.5396, 0.0117, 0.9679], ["N", 0.6186, 0.7431, 0.6017], ["Si", 0.152, 0.671, 0.9518], ["O", 0.357, 0.5374, 0.9212], ["O", 0.0956, 0.3263, 0.966], ["O", 0.1153, 0.0008, 0.6314], ["O", 0.0329, 0.5471, 0.5962], ["O", 0.782, 0.1561, 0.6534], ["P", 0.689, 0.6517, 0.6595], ["Si", 0.8242, 0.2352, 0.6823], ["P", 0.5413, 0.8679, 0.8659], ["O", 0.1859, 0.2386, 0.691], ["O", 0.0732, 0.2073, 0.6462], ["P", 0.743, 0.7868, 0.8934]]}, "definitions": "The barrier for holes is the channel's valence edge less the insulator's, and that for electrons is the insulator's conduction edge less the channel's. By our own rule, the glass's valence edge passes over one filled level for every 20 anions, which in oxides usually puts it 0.2 to 0.7 eV under the highest, and with nitrogen can put it further. Its conduction edge passes over up to as many empty levels that are spread over fewer than ten atoms.", "run_times": ["r²SCAN and HSE06 on the channel's crystal (4 atoms): 11 s on 16 vCPUs (Intel Xeon).", "melt, quench and vibrations of the glass with PET-MAD, 6 runs (118 atoms): 1,378 to 2,872 s each on 4 vCPUs (AMD EPYC, Intel Xeon).", "r²SCAN relaxation of the glass in the DFT code, 5 runs (118 atoms): 249 to 3,296 s each on 16 vCPUs (Intel Xeon).", "levels of the glass in the DFT code, once with HSE06 and twice with dielectric-dependent PBE0, 5 runs (118 atoms): 300 to 547 s each on 16 vCPUs (Intel Xeon).", "r²SCAN relaxation of the glass in the DFT code, with no result: 556 s on 16 vCPUs (Intel Xeon).", "melt and quench of the insulator on the channel with PET-MAD, 10 runs (300 atoms): 819 to 1,888 s each on 16 vCPUs (AMD EPYC, Intel Xeon).", "r²SCAN relaxation of the stack in the DFT code, 10 runs (390 atoms): 415 to 1,320 s each on 16 vCPUs (Intel Xeon)."]}